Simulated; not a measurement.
{"series": "CH3C(O)CHCHCHCH* + O* → CH2C(O)CHCHCHCH* + OH*, on the clean faces of conductors", "what_changes": "the face", "about": "These values are gathered from the members' own records, and the series may have further members that aren't given here. A pair of members is compared in the methods that have both. The methods disagree on it if two put it in opposite orders, each by more than any stated margin, and it's otherwise too close to tell if one is within that margin. Signs are counted likewise. A percentage is null where the mean size is within the margin. Agreement between methods doesn't show that they're right.", "quantities": [{"quantity": "the reaction's energy, in eV", "methods_and_checks": ["Plane-wave PAW DFT. rev-vdW-DF2 made the structures and vibrations, from starts that learned potentials proposed, and r²SCAN+rVV10, optB88-vdW and RPBE are single points on those structures. optB88-vdW is close kin to rev-vdW-DF2, so their agreement shows little, and RPBE has no dispersion, so it binds large fragments too weakly. A star marks what is adsorbed. Each fragment is alone in its cell on a clean face, where a film that grows is crowded and rough. Energies are electronic, with no zero-point energy unless they say so. Against 9 binding energies of H, O and small molecules on Ru, Rh and Ir, derived from measurements, the mean absolute error was 0.33 eV (29% of the mean size) in rev-vdW-DF2, 0.49 (43%) in r²SCAN+rVV10, 0.33 (29%) in optB88-vdW and 0.29 (25%) in RPBE. In rev-vdW-DF2, all of them were too strong. RPBE's error is mostly that of NH₃ and two alkanes, which it binds too weakly or not at all. In rev-vdW-DF2, 7 differences between them of over 0.2 eV (0.61 on average) were 25% off, and 100% had the right sign. So rev-vdW-DF2 missed our pass mark (0.2 eV and 25%, with differences under 50% off and 85% right in sign). Trends between faces are barely tested. No measured case had a halogen, a precursor or a large ligand, or was on Mo or a compound."], "members": [{"member": "Ir(211)", "rev-vdW-DF2": -0.35, "r²SCAN+rVV10": -0.51, "optB88-vdW": -0.35, "RPBE": -0.12}, {"member": "Pt(111)", "rev-vdW-DF2": -0.08, "r²SCAN+rVV10": -0.07, "optB88-vdW": -0.02, "RPBE": 0.05}, {"member": "Rh(111)", "rev-vdW-DF2": 0.02, "r²SCAN+rVV10": -0.05, "optB88-vdW": 0.05, "RPBE": 0.16}], "agreement": {"margin": 0.05, "all methods but RPBE": {"on_each_member's_sign": {"agree": 1, "disagree": 0, "too_close_to_tell": 2}, "on_each_pair's_order": {"agree": 2, "disagree": 0, "too_close_to_tell": 1}}, "all methods": {"on_each_member's_sign": {"agree": 1, "disagree": 0, "too_close_to_tell": 2}, "on_each_pair's_order": {"agree": 2, "disagree": 0, "too_close_to_tell": 1}}, "r²SCAN+rVV10 against rev-vdW-DF2": {"on_each_member's_sign": {"agree": 2, "disagree": 0, "too_close_to_tell": 1}, "on_each_pair's_order": {"agree": 2, "disagree": 0, "too_close_to_tell": 1}, "mean_difference": -0.0733, "mean_absolute_difference_as_percent_of_the_mean_size": 53.3, "mean_absolute_difference_in_changes_between_members_as_percent_of_their_mean_size": 45.9}, "optB88-vdW against rev-vdW-DF2": {"on_each_member's_sign": {"agree": 1, "disagree": 0, "too_close_to_tell": 2}, "on_each_pair's_order": {"agree": 3, "disagree": 0}, "mean_difference": 0.03, "mean_absolute_difference_as_percent_of_the_mean_size": 20.0, "mean_absolute_difference_in_changes_between_members_as_percent_of_their_mean_size": 16.2}, "RPBE against rev-vdW-DF2": {"on_each_member's_sign": {"agree": 1, "disagree": 0, "too_close_to_tell": 2}, "on_each_pair's_order": {"agree": 3, "disagree": 0}, "mean_difference": 0.167, "mean_absolute_difference_as_percent_of_the_mean_size": 111.1, "mean_absolute_difference_in_changes_between_members_as_percent_of_their_mean_size": 27.0}}}, {"quantity": "the barrier, as the rise from the reactants to the highest of them, the top and the products, in eV", "methods_and_checks": ["Plane-wave PAW DFT. rev-vdW-DF2 made the structures and vibrations, from starts that learned potentials proposed, and r²SCAN+rVV10, optB88-vdW and RPBE are single points on those structures. optB88-vdW is close kin to rev-vdW-DF2, so their agreement shows little, and RPBE has no dispersion, so it binds large fragments too weakly. A star marks what is adsorbed. Each fragment is alone in its cell on a clean face, where a film that grows is crowded and rough. Energies are electronic, with no zero-point energy unless they say so. Against 15 barriers of small molecules on Ru, Rh, Ir and NiAl, derived from measurements (three are those of functionals that match molecular beams, one of them RPBE), the mean absolute error was 0.41 eV (46% of the mean size) in rev-vdW-DF2, 0.50 (55%) in r²SCAN+rVV10, 0.35 (39%) in optB88-vdW and 0.16 (18%) in RPBE. On average rev-vdW-DF2 put the 7 from the gas 0.56 eV (77%) too low, the 5 splittings on the surface 0.29 eV (31%) too low and the 3 recombinations 0.28 eV (22%) too high. In rev-vdW-DF2, 29 differences between them of over 0.2 eV (0.87 on average) were 58% off, and 86% had the right sign. So rev-vdW-DF2 missed our pass mark (0.2 eV and 25%, with differences under 50% off and 85% right in sign). RPBE met it. Trends between faces are barely tested. No measured case had a halogen, a precursor or a large ligand, or was on Mo or a silicide."], "members": [{"member": "Ir(211)", "rev-vdW-DF2": 1.2, "r²SCAN+rVV10": 1.19, "optB88-vdW": 1.15, "RPBE": 1.36}, {"member": "Pt(111)", "rev-vdW-DF2": 1.08, "r²SCAN+rVV10": 1.1, "optB88-vdW": 1.17, "RPBE": 1.39}, {"member": "Rh(111)", "rev-vdW-DF2": 1.07, "r²SCAN+rVV10": 1.12, "optB88-vdW": 1.08, "RPBE": 1.04}], "agreement": {"margin": 0.05, "all methods but RPBE": {"on_each_member's_sign": {"agree": 3, "disagree": 0}, "on_each_pair's_order": {"agree": 1, "disagree": 0, "too_close_to_tell": 2}}, "all methods": {"on_each_member's_sign": {"agree": 3, "disagree": 0}, "on_each_pair's_order": {"agree": 1, "disagree": 0, "too_close_to_tell": 2}}, "r²SCAN+rVV10 against rev-vdW-DF2": {"on_each_member's_sign": {"agree": 3, "disagree": 0}, "on_each_pair's_order": {"agree": 2, "disagree": 0, "too_close_to_tell": 1}, "mean_difference": 0.02, "mean_absolute_difference_as_percent_of_the_mean_size": 2.4, "mean_absolute_difference_in_changes_between_members_as_percent_of_their_mean_size": 46.2}, "optB88-vdW against rev-vdW-DF2": {"on_each_member's_sign": {"agree": 3, "disagree": 0}, "on_each_pair's_order": {"agree": 1, "disagree": 0, "too_close_to_tell": 2}, "mean_difference": 0.0167, "mean_absolute_difference_as_percent_of_the_mean_size": 4.5, "mean_absolute_difference_in_changes_between_members_as_percent_of_their_mean_size": 107.7}, "RPBE against rev-vdW-DF2": {"on_each_member's_sign": {"agree": 3, "disagree": 0}, "on_each_pair's_order": {"agree": 1, "disagree": 0, "too_close_to_tell": 2}, "mean_difference": 0.147, "mean_absolute_difference_as_percent_of_the_mean_size": 14.9, "mean_absolute_difference_in_changes_between_members_as_percent_of_their_mean_size": 261.5}}}]}